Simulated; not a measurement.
{"formula": "BiCdO2Cl", "space_group": "P2_1/m", "property": "relaxed structure and ground state", "method": {"name": "B3LYP", "program": "dft", "in_general": "The crystal is relaxed with density functional theory in a plane-wave PAW code, using B3LYP, a hybrid functional that was fitted to molecules, with a fifth of exact exchange, with spin. DFT starts from a learned potential's guess (PET-MAD or PET-OMat) where that lies near the starting structure, and from the starting structure too where the guess goes far. A few collinear magnetic orders are tried wherever a moment survives, and the relaxation keeps the starting symmetry unless such an order lowers it. All this is at 0 K, for perfectly ordered crystals, without zero-point energy, spin–orbit coupling, a Hubbard U or long-range dispersion forces. Here r²SCAN relaxes each crystal first and searches its magnetic orders. B3LYP then relaxes it again on a coarser k-mesh, and its energy is corrected to the usual mesh by the change that r²SCAN shows between the two. In HSE06, where we tested it, that leaves an error of about 2 meV per atom in an insulator, and up to 20 in a metal. Where both functionals give a crystal no moments and a gap of over 0.15 eV, and r²SCAN shows that the coarser mesh displaces its structure, that is corrected in the same way.", "caveats": ["Spin–orbit coupling, which is left out, may narrow this gap. In our tests on 266 insulators with bismuth, pooled over methods from PBE and r²SCAN to hybrids and G₀W₀, it took 0.45 eV off the gap in the median, and up to 1.7."]}, "values": {"volume_Å3_per_atom": 21.59, "density_g_per_cm3": 5.98, "formation_energy_eV_per_atom": -1.279, "band_gap_eV": 4.26, "least_direct_gap_eV": 4.41, "magnetic_order": "none"}, "structure": {"cell": {"a": 6.63, "b": 4.244, "c": 7.677, "beta": 92}, "sites": [["Bi", "2e", 0.1794, 0.25, 0.3877], ["Cd", "2e", 0.1303, 0.25, 0.8767], ["O", "2e", 0.954, 0.25, 0.5961], ["O", "2e", 1.0089, 0.25, 0.1475], ["Cl", "2e", 0.4842, 0.25, 0.7718]], "relaxed_in": "B3LYP", "starting_structure": "a measured one from the Crystallography Open Database", "before_relaxation": {"space_group": "P2_1/m", "cell": {"a": 6.059, "b": 4.14, "c": 7.588, "beta": 101.53}, "sites": [["Bi", "2e", 0.1899, 0.25, 0.4046], ["Cd", "2e", 0.1637, 0.25, 0.9092], ["O", "2e", 0.945, 0.25, 0.6], ["O", "2e", 0.987, 0.25, 0.136], ["Cl", "2e", 0.536, 0.25, 0.8182]]}}, "measured": ["Measured at 293 K: a = 6.059 Å, b = 4.140 Å, c = 7.588 Å and β = 101.53° (Kirik et al., Acta Crystallographica C, 2001; COD 2012362). The relaxed volume is 15.8% larger. In the measured cell, the relaxed fractional coordinates put every atom within 0.43 Å of its measured place."], "notes_on_the_results": {"notes": ["Relaxed BiCdO₂Cl: space group P2_1/m, 10 atoms in the primitive cell, 21.59 Å³ per atom, 5.98 g/cm³", "Neighbours: Bi has 4 O (1 at 2.13, 1 at 2.23 and 2 at 2.30 Å) and 2 Cl at 3.34 Å [1 more Cl at 3.52 Å]. Cd has 4 O (1 at 2.26, 2 at 2.32 and 1 at 2.42 Å) and 1 Cl at 2.51 Å [distorted CdO₄Cl square pyramid]. O1 has 3 Bi (1 at 2.23 and 2 at 2.30 Å) and 1 Cd at 2.42 Å. O2 has 1 Bi at 2.13 Å and 3 Cd (1 at 2.26 and 2 at 2.32 Å). Cl has 1 Cd at 2.51 Å and 2 Bi at 3.34 Å. The shortest Cd–Cd distance is 3.36 Å, Bi–Cd 3.54 Å and Bi–Bi 3.66 Å.", "The strongest bonds, judged by their lengths, form layers, and the shortest contact between those is Bi–Cl at 3.34 Å.", "Formation energy: −1.279 eV per atom, from rhombohedral Bi (space group R-3m), hcp Cd (space group P6_3/mmc), O₂ molecules and Cl₂ molecules.", "Magnetism: no moments.", "r²SCAN had relaxed the crystal to 19.01 Å³ per atom.", "Band gap (B3LYP): 4.26 eV, indirect, from the zone-boundary point k = (0.5, 0, −0.5) to the zone-boundary point k = (0, 0, 0.5). The least direct gap is 4.41 eV, at the zone-boundary point k = (0.5, 0, 0). Spin–orbit coupling, which is left out, may narrow this gap. In our tests on 266 insulators with bismuth, pooled over methods from PBE and r²SCAN to hybrids and G₀W₀, it took 0.45 eV off the gap in the median, and up to 1.7. On this structure r²SCAN's gap is 3.17 eV, and its least direct gap is 3.32 eV. Here k is in the reciprocal axes of the conventional cell."]}, "run_times": {"this_calculation": ["r²SCAN single point, 3 runs (10 atoms): from 6 s (18 k-points) to 15 s (180 k-points) on 4 vCPUs, summing to 31 s.", "r²SCAN relaxation (10 atoms, 48 k-points, 7 steps): 14 s on 4 vCPUs (Intel Xeon).", "r²SCAN relaxation (10 atoms, 200 k-points, 2 steps): 6 s on 16 vCPUs (AMD EPYC).", "B3LYP relaxation, 2 runs (10 atoms, 18 k-points): 18 s (2 steps) and 42 s (9 steps) on 16 vCPUs (Intel Xeon).", "r²SCAN single point with band energies (10 atoms, 48 k-points, bands at 101 k-points): 8 s on 16 vCPUs (Intel Xeon).", "r²SCAN single point with band energies, 2 runs (10 atoms, 48 k-points): 8 s (bands at 10 k-points) and 12 s (bands at 55 k-points) on 4 vCPUs (Intel Xeon).", "B3LYP single point with band energies (10 atoms, 45 k-points, bands at 7 k-points): 33 s on 16 vCPUs (Intel Xeon).", "Together these used 33 vCPU-minutes."]}}